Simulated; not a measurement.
{"formula": "Sr5La", "space_group": "Amm2", "property": "magnetic moments under pressure", "method": {"name": "r²SCAN, from cells of slightly less and more volume with the shape and atoms relaxed, at 0 K", "program": "dft", "known_error": "In our tests of r²SCAN on three strongly magnetic metals, the net moment's fall with pressure was within 12% of the measured one in two of them, but three times too small in YFe₂, and in 29 crystals whose d ln m/d ln V was 1 or more, another meta-GGA found no magnetic order in half, and typically differed by a factor of two in the rest."}, "notes": ["The remaining notes are on the crystal's structure and ground state.", "r²SCAN can give a metal moments that are too large, or that the real one lacks, and can choose the wrong order."], "caution": "Some of these results are doubtful; see the notes after them.", "structure": {"cell": {"a": 6.871, "b": 4.193, "c": 22.06}, "sites": [["Sr", "2a", 0, 0, 0], ["Sr", "2a", 0, 0, 0.3284], ["Sr", "2a", 0, 0, 0.6576], ["Sr", "2b", 0.5, 0, 0.4432], ["Sr", "2b", 0.5, 0, 0.7682], ["La", "2b", 0.5, 0, 0.1061]], "relaxed_in": "r²SCAN", "starting_structure": "a calculated one from the Alexandria database"}, "values": {"hydrostatic_bulk_modulus_GPa": 13.7}, "ground_state": {"method": "r²SCAN", "program": "dft", "energy_above_hull_meV_per_atom": 57, "magnetic_order": "antiferromagnetic"}, "notes_on_the_results": {"notes": ["With 2% less and more volume (steps of 0.02 in ln V), and the shape and atoms relaxed, in the same magnetic order, the pressure changes by +0.28 and −0.27 GPa, which is a bulk modulus of 13.7 GPa. Each 1% of volume changes a by 0.34%, b by 0.33% and c by 0.33%.", "The integral of the spin density's size, which is 0.64 μB per atom, changes by −0.56% when squeezed and by +0.53% when stretched, so d ln m/d ln V is 0.27.", "Its elastic constants didn't settle whether the structure is mechanically stable, and these results are for it with its symmetry kept."]}, "run_times": {"this_property": ["r²SCAN relaxation in a fixed cell, 6 runs (12 atoms, 144 k-points, spin-polarised): from 91 s (1 step) to 2.9 min (3 steps) on 16 vCPUs (Intel Xeon), summing to 13 min."]}}